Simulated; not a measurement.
{"formula": "Dy4BIBr4", "space_group": "C2/m", "property": "relaxed structure and formation energy", "method": {"name": "r²SCAN+rVV10", "program": "our DFT code"}, "notes": ["A learned potential took the relaxation's first steps, and DFT finished it. No distortion of lower symmetry was looked for, except any that an order of spins or orbitals brings, so the crystal may be unstable against one.", "The values with spin–orbit coupling rest on a further run, with no atom moved. All the others leave it out. The coupling's change in the states at the Fermi level is from a coarse mesh of k-points, which in our tests left it up to 0.06 per eV per atom off.", "The hull is built from a list of measured and predicted phases of these elements, in the same method. Most of those were relaxed by a learned potential and then loosely by DFT, which in a few left the potential's cell as it was.", "The states at the Fermi level are averaged over about 0.1 eV.", "A label such as Dy1 counts that element's sites, in the structure's order.", "Our list of phases has no other structure of this formula, so none was compared.", "Dy is calculated as trivalent, with its 4f electrons held in the core, so their moment and levels are left out. Its PAW file is pslibrary's, regenerated with an added f projector that was set by agreement with VASP.", "Its values with spin–orbit coupling are our DFT code's without it, plus the changes that VASP finds in r²SCAN, since our DFT code can't add it with our PAW files that hold 4f electrons in the core."], "values": {"formation_energy_eV_per_atom": -1.585, "energy_above_hull_meV_per_atom": 2, "band_gap_eV": 0.0, "states_at_fermi_level_per_eV_per_atom": 0.38, "unenhanced_sommerfeld_coefficient_mJ_per_K2_per_mol_of_atoms": 0.9, "density_g_per_cm3": 6.61, "volume_Å3_per_atom": 27.82, "magnetic_order_without_4f_moments": "none", "formation_energy_with_spin_orbit_eV_per_atom": -1.576, "band_gap_with_spin_orbit_eV": 0.0, "states_at_fermi_level_with_spin_orbit_per_eV_per_atom": 0.38, "dimensions_of_bonding": 3, "is_polar": false, "nearest_neighbours_Å": {"Dy–B": 2.48, "Dy–Br": 2.86, "Dy–I": 3.19}, "neighbours": {"Dy1": "1 B at 2.48 Å, 5 Br (2 at 2.86, 2 at 2.91 and 1 at 3.09 Å) and 4 Dy (2 at 3.56 and 2 at 3.59 Å) [DyBBr₅ octahedron, angles 81 to 99°]", "Dy2": "2 B at 2.58 Å (99° apart), 2 Br at 2.91 and 2.96 Å, 2 I at 3.19 Å and 5 Dy (1 at 3.35, 2 at 3.56 and 2 at 3.59 Å) [DyB₂Br₂I₂ octahedron, angles 76 to 99°]", "B": "6 Dy (2 at 2.48 and 4 at 2.58 Å)", "I": "4 Dy at 3.19 Å", "Br1": "4 Dy (2 at 2.91, 1 at 2.96 and 1 at 3.09 Å)", "Br2": "3 Dy (2 at 2.86 and 1 at 2.91 Å)"}, "lowest_mixture_of_other_formulas": [{"formula": "Dy4BBr5", "space_group": "C2/m", "share_of_atoms": 0.8, "formation_energy_eV_per_atom": -1.657, "structure_is_from": "OQMD"}, {"formula": "Dy4BI5", "space_group": "C2/m", "share_of_atoms": 0.2, "formation_energy_eV_per_atom": -1.306, "structure_is_from": "OQMD"}], "energy_above_that_mixture_meV_per_atom": 2}, "structure": {"cell": {"a": 17.484, "b": 3.92, "c": 8.379, "beta": 104.39}, "sites": [["Dy", "4i", 0.1464, 0, 0.0753], ["Dy", "4i", 0.5018, 0, 0.2007], ["B", "2a", 0, 0, 0], ["I", "2c", 0, 0, 0.5], ["Br", "4i", 0.3288, 0, 0.1636], ["Br", "4i", 0.3276, 0, 0.6683]], "relaxed_in": "r²SCAN+rVV10", "before_relaxation": {"source": "a calculated one from the Open Quantum Materials Database", "space_group": "C2/m", "cell": {"a": 17.895, "b": 3.957, "c": 8.562, "beta": 103.19}, "sites": [["Dy", "4i", 0.1429, 0, 0.0729], ["Dy", "4i", 0.4996, 0, 0.197], ["B", "2a", 0, 0, 0], ["I", "2c", 0, 0, 0.5], ["Br", "4i", 0.3278, 0, 0.1572], ["Br", "4i", 0.3333, 0, 0.6773]]}}, "notes_on_the_results": {"notes": ["Through its 5 Br, Dy1 shares edges with 4 Dy, and corners with 5 Dy (Dy–Br–Dy 75 to 172°). Through its 2 I and 2 Br, Dy2 shares an edge with 1 Dy, and corners with 9 Dy (Dy–Br/I–Dy 75 to 180°). That count leaves out B.", "The formation energy is relative to hcp Dy (taken without spin, though weak 5d moments would lower that metal by about 20 meV per atom in r²SCAN with 4f frozen), α-rhombohedral B, solid I₂ and solid Br₂.", "Holding 4f in the core leaves false steps in formation energy from one lanthanide to the next. The energy above the hull mostly cancels these steps. A frozen 4f shell overstates the lanthanides' contraction. Dy is really divalent in salts such as its diiodide, but is held trivalent here. This crystal's salt-forming anions can't take three electrons from each Dy, so it may really hold Dy²⁺, with another gap, volume and energy, or lie above a mixture that does.", "No lower state came from starting with parallel or opposed spins."], "on_the_method": {"known_error": "On compounds with a large volume per atom in our tests, it missed measured formation enthalpies by 0.06 eV per atom and volumes by 1.7% on average. Its competing phases and elements may have used any of our builds. Put on one zero, their energies agreed within 0.13 meV per atom in nine of ten, but about one magnetic run in fifty ended in another state."}}, "run_times": {"relaxation_and_ground_state": ["The learned potential PET-OMat, first guess at the structure, which DFT may not use (10 atoms): 9 s on 4 vCPUs (AMD EPYC).", "Our DFT code, r²SCAN+rVV10 single point, 3 runs (10 atoms): from 10 s (80 k-points, light settings) to 39 s (36 k-points, spin-polarised) on 4 vCPUs, summing to 61 s.", "Our DFT code, r²SCAN+rVV10 single point, 9 runs: from 7 s (10 atoms, 80 k-points, spin-polarised, light settings) to 43 s (20 atoms, 40 k-points, spin-polarised, light settings) on 16 vCPUs, summing to 3.1 min.", "Our DFT code, r²SCAN+rVV10 relaxation (10 atoms, 160 k-points, 6 steps): 16 s on 16 vCPUs (Intel Xeon).", "Our DFT code, r²SCAN+rVV10 single point with band energies (10 atoms, 160 k-points, bands at 239 k-points): 48 s on 16 vCPUs (Intel Xeon)."]}}